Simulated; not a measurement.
{"formula": "Ag2Au4Zn5", "space_group": "P2/m", "property": "Bader charges", "method": {"name": "r²SCAN, with Bader's analysis of the density", "program": "our DFT code", "known_error": "In our tests on over 100 crystals, our DFT code's and VASP's mean charges of an element differed by 0.01 e in the median, and by about 0.3 e at most, in perchlorates, where our DFT code's match a calculation with all the electrons."}, "notes": ["Sites are numbered by element in the order of the structure's list, and are given only where an element's atoms differ by 0.05 e or more.", "A Bader charge is not an oxidation state: in a salt it's usually smaller, and in an alloy it also counts how the atoms share the space.", "Our own script averages the atoms' charges, and gives any maximum of the density on a bond between two like atoms of a non-metal or metalloid to those atoms.", "Electrons between the atoms, as in an electride, count as an atom's unless the density has a maximum there.", "The values leave out spin–orbit coupling."], "structure": {"cell": {"a": 7.251, "b": 2.866, "c": 9.039, "beta": 105.68}, "sites": [["Ag", "2m", 0.3315, 0, 0.5976], ["Au", "2n", 0.2287, 0.5, 0.8685], ["Au", "2n", 0.2994, 0.5, 0.3101], ["Zn", "1a", 0, 0, 0], ["Zn", "2m", 0.0127, 0, 0.3545], ["Zn", "2m", 0.4306, 0, 0.1163]], "relaxed_in": "r²SCAN", "starting_structure": "a calculated one from the Alexandria database"}, "values": {"mean_charges_e": {"Ag": 0.07, "Au": -0.59, "Zn": 0.45}, "charges_of_unlike_sites_e": {"Au1": -0.66, "Au2": -0.52, "Zn1": 0.52, "Zn2": 0.39, "Zn3": 0.47}, "mean_basin_volumes_Å3": {"Ag": 17.1, "Au": 20.6, "Zn": 12.9}}, "ground_state": {"method": "r²SCAN", "program": "our DFT code", "energy_above_hull_meV_per_atom": 56, "magnetic_order": "none"}, "run_times": {"this_property": ["Our DFT code, r²SCAN single point with Bader charges (11 atoms, 480 k-points): 19 s on 16 vCPUs (AMD EPYC)."]}}